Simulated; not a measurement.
{"formula": "Sr2Pd3CuGe4", "space_group": "P-4m2", "property": "electric field gradients and quadrupole couplings", "method": {"name": "r²SCAN", "program": "our DFT code", "known_error": "In our tests on 74 crystals, 83 quadrupole couplings of various elements lay typically 10% from the measured ones, and within 25% four times in five, though small ones can be far off."}, "notes": ["The gradients are for atoms at rest. Vzz is the tensor's principal value of largest size. A coupling is the size of eQVzz/h, for the isotope's tabulated quadrupole moment Q (Stone, IAEA, INDC(NDS)-0833, 2021). A site's number counts its element's sites in the structure's order."], "caution": "Some of these results are doubtful; see the notes after them.", "values": {"sites": {"Sr": {"Vzz_1e21_V_per_m2": -1.09, "asymmetry": 0.72, "isotope": "87Sr", "quadrupole_coupling_size_MHz": 8.06, "highest_NQR_line_MHz": 1.28}, "Pd1": {"Vzz_1e21_V_per_m2": 2.21, "asymmetry": 0.0, "isotope": "105Pd", "quadrupole_coupling_size_MHz": 35.3, "highest_NQR_line_MHz": 10.6}, "Pd2": {"Vzz_1e21_V_per_m2": 2.89, "asymmetry": 0.0, "isotope": "105Pd", "quadrupole_coupling_size_MHz": 46.2, "highest_NQR_line_MHz": 13.9}, "Pd3": {"Vzz_1e21_V_per_m2": 2.81, "asymmetry": 0.0, "isotope": "105Pd", "quadrupole_coupling_size_MHz": 44.9, "highest_NQR_line_MHz": 13.5}, "Cu": {"Vzz_1e21_V_per_m2": 0.68, "asymmetry": 0.0, "Vzz_axis": "along c", "isotope": "63Cu", "quadrupole_coupling_size_MHz": 3.61, "highest_NQR_line_MHz": 1.8}, "Ge1": {"Vzz_1e21_V_per_m2": 8.06, "asymmetry": 0.09, "isotope": "73Ge", "quadrupole_coupling_size_MHz": 38.2, "highest_NQR_line_MHz": 6.36}, "Ge2": {"Vzz_1e21_V_per_m2": 5.85, "asymmetry": 0.07, "isotope": "73Ge", "quadrupole_coupling_size_MHz": 27.7, "highest_NQR_line_MHz": 4.62}}}, "structure": {"cell": {"a": 4.367, "c": 10.256}, "sites": [["Sr", "2g", 0, 0.5, 0.2531], ["Pd", "1a", 0, 0, 0], ["Pd", "1b", 0.5, 0.5, 0], ["Pd", "1c", 0.5, 0.5, 0.5], ["Cu", "1d", 0, 0, 0.5], ["Ge", "2g", 0, 0.5, 0.6201], ["Ge", "2g", 0, 0.5, 0.8771]], "relaxed_in": "r²SCAN", "starting_structure": "a calculated one, made by putting other elements into a structure from the Materials Project or the Crystallography Open Database and relaxing it with the learned potential PET-OMat"}, "ground_state": {"method": "r²SCAN", "program": "our DFT code", "energy_above_hull_meV_per_atom": 8, "magnetic_order": "none"}, "notes_on_the_results": {"notes": ["By Löwdin's projections, Cu's d orbitals hold 9.71 electrons, and dxy + dx²−y² − (dxz + dyz)/2 − dz² is 0.00, with z along the axis of Vzz. These counts move charge from anions to cations, so they compare only between sites with like neighbours, and to about 0.03 electron. A positive imbalance makes Vzz more positive, but uneven p orbitals, which aren't counted, often outweigh it.", "The gradient at Pd1, Pd2 and Pd3 is what is left of large parts that cancel. In our repeats of gradients over 0.3 × 10²¹ V/m² that passed our other checks, our DFT code's and VASP's sizes differed by over a quarter at 3 of 36 sites of Pd and 12 of 55 of Pt.", "At Sr, Pd1, Pd2, Pd3, Ge1 and Ge2, a coarser mesh of k-points may change the gradient by up to a quarter, or by 0.04 × 10²¹ V/m² where it is small."]}, "run_times": {"this_property": ["Our DFT code, r²SCAN single point with electric field gradients (10 atoms, 2,028 k-points): 30 s on 16 vCPUs (AMD EPYC).", "Our DFT code, r²SCAN single point with electric field gradients (10 atoms, 968 k-points): 67 s on 4 vCPUs (AMD EPYC).", "Our DFT code, r²SCAN single point (10 atoms, 432 k-points): 51 s on 4 vCPUs (AMD EPYC).", "Together these used 16 vCPU-minutes."]}}